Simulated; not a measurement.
{"formula": "Y5RuCu4", "space_group": "P4/mmm", "property": "relaxed structure and formation energy", "method": {"name": "r²SCAN", "program": "dft", "known_error": "On alloys and other crystals with few anions or none in our tests, it missed measured formation enthalpies by 0.05 eV per atom and volumes by 1.5% on average. Its competing phases and elements may have used any of our builds. Put on one zero, their energies agreed within 0.13 meV per atom in nine of ten, but about one magnetic run in fifty ended in another state."}, "notes": ["A learned potential took the relaxation's first steps, and DFT finished it. No distortion of lower symmetry was looked for, except any that an order of spins or orbitals brings, so the crystal may be unstable against one.", "The hull is built from a list of measured and predicted phases of these elements, in the same method. Most of those were relaxed by a learned potential and then loosely by DFT, which in a few left the potential's cell as it was.", "In our tests the cohesive energies of 22 transition metals missed by 0.4 eV per atom on average, and a compound carries its elements' errors in proportion.", "The states at the Fermi level are averaged over about 0.1 eV.", "A label such as Y1 counts that element's sites, in the structure's order.", "The formation energy is relative to hcp Y (ferromagnetic in r²SCAN, unlike the real metal; the moments lower that metal by about 40 meV per Y atom), hcp Ru and fcc Cu.", "Our list of phases has no other structure of this formula, so none was compared."], "structure": {"cell": {"a": 3.443, "c": 17.334}, "sites": [["Y", "1a", 0, 0, 0], ["Y", "2g", 0, 0, 0.2009], ["Y", "2g", 0, 0, 0.4045], ["Ru", "1d", 0.5, 0.5, 0.5], ["Cu", "2h", 0.5, 0.5, 0.0992], ["Cu", "2h", 0.5, 0.5, 0.3011]], "relaxed_in": "r²SCAN", "before_relaxation": {"source": "a calculated one from the Alexandria database", "space_group": "P4/mmm", "cell": {"a": 3.456, "c": 17.486}, "sites": [["Y", "1a", 0, 0, 0], ["Y", "2g", 0, 0, 0.2018], ["Y", "2g", 0, 0, 0.4044], ["Ru", "1d", 0.5, 0.5, 0.5], ["Cu", "2h", 0.5, 0.5, 0.1001], ["Cu", "2h", 0.5, 0.5, 0.3011]]}}, "values": {"formation_energy_eV_per_atom": -0.257, "energy_above_hull_meV_per_atom": 14, "cohesive_energy_eV_per_atom": 4.5, "band_gap_eV": 0.0, "states_at_fermi_level_per_eV_per_atom": 0.6, "unenhanced_sommerfeld_coefficient_mJ_per_K2_per_mol_of_atoms": 1.42, "density_g_per_cm3": 6.46, "volume_Å3_per_atom": 20.54, "magnetic_order": "none", "dimensions_of_bonding": 3, "is_polar": false, "nearest_neighbours_Å": {"Y–Ru": 2.94, "Y–Cu": 2.98}, "neighbours": {"Y1": "8 Cu at 2.98 Å and 6 Y (4 at 3.44 and 2 at 3.48 Å)", "Y2": "8 Cu (4 at 2.99 and 4 at 3.01 Å) and 6 Y (4 at 3.44, 1 at 3.48 and 1 at 3.53 Å)", "Y3": "4 Ru at 2.94 Å, 4 Cu at 3.02 Å and 6 Y (1 at 3.31, 4 at 3.44 and 1 at 3.53 Å)", "Ru": "8 Y at 2.94 Å, 4 Ru at 3.44 Å and 2 Cu at 3.45 Å", "Cu1": "8 Y (4 at 2.98 and 4 at 3.01 Å) and 6 Cu (5 at 3.44 and 1 at 3.50 Å)", "Cu2": "8 Y (4 at 2.99 and 4 at 3.02 Å), 5 Cu (4 at 3.44 and 1 at 3.50 Å) and 1 Ru at 3.45 Å"}, "lowest_mixture_of_other_formulas": [{"formula": "YCu", "space_group": "Pnma", "share_of_atoms": 0.6, "formation_energy_eV_per_atom": -0.242, "structure_is_from": "the Materials Project"}, {"formula": "Y2RuCu", "space_group": "P4/mmm", "share_of_atoms": 0.4, "formation_energy_eV_per_atom": -0.316, "structure_is_from": "OQMD"}], "energy_above_that_mixture_meV_per_atom": 14}, "notes_on_the_results": {"notes": ["No lower state came from starting with parallel or opposed spins."]}, "run_times": {"relaxation_and_ground_state": ["The learned potential PET-MAD, first guess at the structure, which DFT may not use (10 atoms): 10 s on 4 vCPUs (AMD EPYC).", "r²SCAN single point, 13 runs: from 13 s (10 atoms, 162 k-points, light settings) to 36 s (20 atoms, 81 k-points, spin-polarised, light settings) on 4 vCPUs (AMD EPYC), summing to 4.8 min.", "r²SCAN single point (20 atoms, 100 k-points, spin-polarised, light settings): 11 s on 16 vCPUs (AMD EPYC).", "r²SCAN relaxation (10 atoms, 256 k-points, 4 steps): 10 s on 16 vCPUs (AMD EPYC).", "r²SCAN single point with band energies (10 atoms, 256 k-points, bands at 126 k-points): 10 s on 16 vCPUs (AMD EPYC).", "Together these used 28 vCPU-minutes."]}}